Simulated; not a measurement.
{"formula": "AgBi2SnSe4", "space_group": "P2/m", "property": "plasma frequency and Fermi velocity", "method": {"name": "r²SCAN+rVV10", "program": "The DFT code and BoltzTraP2 26.3.1", "known_error": "In our tests on 28 metals, its plasma frequencies missed the measured ones by 13% in the median and were mostly too high, most of all in the magnets Fe and FeSn, at 1.7 and 2.6 times the measured."}, "notes": ["BoltzTraP2 interpolated the bands from 2032 irreducible k-points. The sums over the Fermi surface are at 300 K, without spin–orbit coupling. The plasma frequency is Drude's, unscreened. All electrons are taken to have one mean free path λ, which isn't calculated. Correlations that make electrons heavier are left out."], "structure": {"cell": {"a": 7.058, "b": 4.449, "c": 7.121, "beta": 112.37}, "sites": [["Ag", "1a", 0, 0, 0], ["Bi", "1e", 0.5, 0.5, 0], ["Bi", "1g", 0.5, 0, 0.5], ["Sn", "1f", 0, 0.5, 0.5], ["Se", "2m", 0.2466, 0, 0.7517], ["Se", "2n", 0.2424, 0.5, 0.2423]], "relaxed_in": "r²SCAN+rVV10", "starting_structure": "a calculated one from the Alexandria database"}, "values": {"plasma_frequency_eV": 3.84, "rms_fermi_velocity_1e5_m_per_s": 6.89, "resistivity_times_mean_free_path_1e-16_ohm_m2": 24.6, "lowest_plasma_frequency_eV": 3.01, "highest_plasma_frequency_eV": 4.98, "resistivity_times_mean_free_path_along_best_axis_1e-16_ohm_m2": 15.5, "resistivity_times_mean_free_path_along_worst_axis_1e-16_ohm_m2": 37.5}, "ground_state": {"method": "r²SCAN+rVV10", "program": "dft", "energy_above_hull_meV_per_atom": 101, "magnetic_order": "none"}, "notes_on_the_results": {"notes": ["The plasma frequency is 4.98 eV along b, 3.24 at 14° from c and 3.01 at 14° from the normal to the bc plane, with a root mean square of 3.84. On their own k-mesh, these sums have 0.31 states per eV and atom at the Fermi level.", "The resistivity times λ is 15.5 × 10⁻¹⁶ Ω m² along b, 32.8 at 12° from c and 37.5 at 12° from the normal to the bc plane, with a harmonic mean of 24.6."]}, "run_times": {"this_property": ["r²SCAN+rVV10 single point with band energies, 7 runs (8 atoms, 224 k-points): from 13 s (bands at 276 k-points) to 47 s (bands at 2,032 k-points) on 16 vCPUs (AMD EPYC), summing to 2.5 min.", "BoltzTraP2, band interpolation and Boltzmann transport, 4 runs (8 atoms, 4 bands): from 5 s (104 irreducible k-points) to 26 s (2,032 irreducible k-points) on 4 vCPUs (AMD EPYC), summing to 43 s.", "Together these used 43 vCPU-minutes."]}}